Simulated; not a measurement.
{"formula": "Zn7Al", "space_group": "P-6m2", "property": "electric field gradients and quadrupole couplings", "method": {"name": "r²SCAN", "program": "dft", "known_error": "In our tests on 74 crystals, 83 quadrupole couplings of various elements lay typically 10% from the measured ones, and within 25% four times in five, though small ones can be far off."}, "notes": ["The gradients are for atoms at rest. Vzz is the tensor's principal value of largest size. A coupling is the size of eQVzz/h, for the isotope's tabulated quadrupole moment Q (Stone, IAEA, INDC(NDS)-0833, 2021). A site's number counts its element's sites in the structure's order."], "caution": "Some of these results are doubtful; see the notes after them.", "structure": {"cell": {"a": 5.231, "c": 4.987}, "sites": [["Zn", "1a", 0, 0, 0], ["Zn", "3j", 0.5004, 0.4996, 0], ["Zn", "3k", 0.8333, 0.1667, 0.5], ["Al", "1d", "1/3", "2/3", 0.5]], "relaxed_in": "r²SCAN", "starting_structure": "a calculated one, made by putting other elements into a structure from the Materials Project or the Crystallography Open Database and relaxing it with the learned potential PET-OMat"}, "values": {"sites": {"Zn1": {"Vzz_1e21_V_per_m2": 5.14, "asymmetry": 0.0, "isotope": "67Zn", "quadrupole_coupling_size_MHz": 15.2, "highest_NQR_line_MHz": 4.55}, "Zn2": {"Vzz_1e21_V_per_m2": 4.5, "asymmetry": 0.06, "isotope": "67Zn", "quadrupole_coupling_size_MHz": 13.3, "highest_NQR_line_MHz": 3.98}, "Zn3": {"Vzz_1e21_V_per_m2": 4.71, "asymmetry": 0.09, "isotope": "67Zn", "quadrupole_coupling_size_MHz": 13.9, "highest_NQR_line_MHz": 4.16}, "Al": {"Vzz_1e21_V_per_m2": 2.55, "asymmetry": 0.0, "Vzz_axis": "along c", "isotope": "27Al", "quadrupole_coupling_size_MHz": 9.05, "highest_NQR_line_MHz": 2.71}}}, "ground_state": {"method": "r²SCAN", "program": "dft", "energy_above_hull_meV_per_atom": 28, "magnetic_order": "none"}, "notes_on_the_results": {"notes": ["By Löwdin's projections, Al's p orbital along the axis of Vzz holds 1.12 electrons, and the two across it 1.19 each on average. These counts move charge from anions to cations, so they compare only between sites with like neighbours, and to about 0.03 electron. In our tests an imbalance of under 0.2 electron followed the gradient poorly.", "At Zn1, Zn2 and Zn3, a coarser mesh of k-points may change the gradient by up to a quarter, or by 0.04 × 10²¹ V/m² where it is small."]}, "run_times": {"this_property": ["r²SCAN single point with electric field gradients (8 atoms, 4,352 k-points): 20 s on 16 vCPUs (AMD EPYC).", "r²SCAN single point with electric field gradients (8 atoms, 1,872 k-points): 36 s on 4 vCPUs (AMD EPYC).", "r²SCAN single point (8 atoms, 10×10×10 k-mesh): 29 s on 4 vCPUs (AMD EPYC).", "Together these used 9.7 vCPU-minutes."]}}